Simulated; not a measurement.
{"material": "amorphous SiO₂/largely crystalline HfO₂ with an oxide layer of 50% La and 50% Ra", "family": "dipole layers between amorphous silica and largely crystalline hafnia", "design": {"dopant": "La", "codopant": "Ra", "share": 50}, "added_cations_1e14_per_cm2": {"La": 3.63, "Ra": 3.63}, "method": "Learned potentials made this structure. NEP89 quenched the two films, and PET-MAD relaxed them, and then, with every mass set to 25 u, melted the middle of the stack at 5000 K, held it at 3200 K for 4.5 ps, cooled it to 1400 K in 9 ps and then to 100 K, and relaxed it. r²SCAN at 500 eV (PAW, Γ point, dipole correction) then relaxed it for up to 12 steps, towards 0.12 eV/Å. Atoms tagged 0 stayed where the potentials put them, and those tagged 2 moved as one body. The undoped stacks' and crystalline oxides' values were calculated beforehand in the DFT code, with the same PAW files. A threshold shift is the vacuum step of a blank, which is the same stack with a layer of HfO₂, less this stack's.", "check_against_measurements": "This method missed its check: for six elements, differences between mean shifts were 0.32 V off, where 0.25 was allowed and predicting no change gives 0.44. That supports a large change's direction, and not its size. The other quantities are unchecked. No measured shift was compared for Ra.", "limits": "There is no silicon channel, gate metal or fixed charge, and the layer was put at the interface by hand. The potentials have no explicit long-range electrostatics. PET-MAD's energies favour large dipoles more than r²SCAN's do, so it probably exaggerates differences between layers. The slab's free faces can set its gap. The melt's height is fixed by an assumed volume for each oxide, which the added thickness mostly repeats.", "note": "This is one small glass. Its step scatters from glass to glass by 0.6 to 1.2 V, depending on the layer, so only the mean of many is a prediction. A state's shares are as the DFT code divides it among the atoms, and another division would give other shares.", "zero_of_the_shifts": "The blank only adds HfO₂ to HfO₂, which should shift nothing, yet its vacuum step lies 0.26 ± 0.05 V from that of the stack with no layer, for an unknown cause. So the zero of these shifts is unsure by about that much, and those from the blank were mostly more negative than the measured ones.", "threshold_shift_of_all_cells_V": {"mean": -1.103, "standard_error": 0.084, "cells": 127, "mean_from_the_stack_with_no_layer": -0.842}, "r2SCAN": {"vacuum_step_hafnia_less_silica_eV": 0.04, "slab_gap_eV": 3.639, "highest_filled_state_shares": {"O": 0.95, "Si": 0.0, "Hf": 0.04, "La": 0.0, "Ra": 0.0}, "lowest_empty_state_shares": {"O": 0.86, "Si": 0.0, "Hf": 0.06, "La": 0.05, "Ra": 0.03}, "threshold_shift_V": -1.56, "largest_force_left_eV_per_angstrom": 0.846, "dopants": {"La": {"effective_coordination_number": 5.23, "oxygen_bond_angstrom": 2.407, "share_of_its_oxygens_on_Si": 0.41, "share_of_its_oxygens_on_Hf": 0.65}, "Ra": {"effective_coordination_number": 6.4, "oxygen_bond_angstrom": 2.86, "share_of_its_oxygens_on_Si": 0.33, "share_of_its_oxygens_on_Hf": 0.71}}, "Si_O_Si_bridges": 43, "oxygens_on_one_Si": 8, "O_O_bonds": 1}, "structure_from_the_learned_potentials": {"cell_angstrom": [10.5, 10.5, 30.0], "elements": "O Si O Si O O O Si O O Si Si O O Si Si O Si O Si O O O O O O Si O O Si Si O Si O O O O O O O O O Si O Si Si Si Si O O O O O O O O Si Si O O O O Si Si O O Si O O O O Si O O Hf O Hf O O O O O O O Hf Hf O Hf O O O O O O O O O O O Hf O Hf O O O Hf Hf O Hf O Hf O O O O Hf O O O O O Hf Hf Hf O Hf O Hf O O O O O Hf Hf O Hf Hf Hf O Hf O Hf O O La O O O La La O O Ra Ra O O O La Ra Ra O", "tags": "100110101110011100010110001110011100100000011001011110001000101100111110121121111111111222122111222222212111222122212121222111112221211222211122111111111111111111", "positions_angstrom": [[5.765, 1.613, 11.93], [8.084, 5.656, 6.725], [2.458, 1.23, 7.921], [2.417, 0.602, 11.764], [3.865, 5.87, 9.97], [4.621, 7.228, 5.63], [2.411, 3.401, 9.923], [8.967, 0.831, 7.309], [2.574, 7.307, 13.453], [5.982, 7.586, 10.342], [3.514, 4.417, 10.669], [7.81, 8.662, 6.927], [7.625, 8.585, 8.56], [8.454, 7.102, 10.616], [1.224, 7.013, 12.601], [6.444, 9.014, 9.628], [8.011, 5.58, 8.354], [2.859, 3.557, 5.892], [8.404, 7.239, 6.398], [7.057, 6.935, 11.408], [5.014, 1.647, 7.368], [5.056, 7.71, 14.593], [7.462, 3.02, 10.627], [6.356, 9.006, 6.295], [0.539, 3.223, 8.09], [4.599, 8.04, 8.093], [5.973, 2.453, 10.517], [9.29, 4.709, 10.582], [10.345, 2.811, 14.924], [5.016, 5.669, 6.044], [3.93, 6.607, 8.52], [6.632, 9.85, 11.045], [1.234, 7.381, 9.4], [3.084, 4.676, 12.182], [9.648, 1.973, 6.361], [4.716, 5.544, 7.622], [1.503, 0.746, 10.374], [10.43, 6.488, 9.077], [6.643, 5.344, 5.96], [5.637, 10.237, 8.883], [2.336, 6.854, 8.278], [2.965, 3.714, 7.504], [6.07, 1.26, 8.515], [7.04, 7.699, 12.829], [6.332, 8.543, 14.024], [10.417, 3.417, 6.571], [4.815, 8.59, 6.564], [10.413, 9.722, 12.672], [9.85, 0.458, 8.604], [9.934, 9.924, 11.1], [7.229, 8.765, 15.308], [2.562, 1.956, 12.549], [1.536, 7.163, 10.981], [3.967, 4.629, 5.297], [7.546, 1.38, 7.868], [0.984, 8.976, 9.169], [5.441, 0.034, 11.936], [3.644, 0.997, 6.779], [3.87, 9.921, 6.349], [9.304, 4.615, 6.34], [4.921, 3.64, 10.539], [1.226, 3.705, 5.588], [9.029, 5.963, 9.595], [8.111, 4.152, 11.573], [8.76, 9.914, 6.522], [3.258, 1.998, 5.532], [0.288, 10.301, 9.772], [5.646, 9.94, 13.44], [6.94, 5.349, 11.769], [0.032, 8.122, 13.008], [9.531, 10.498, 13.704], [2.073, 2.758, 8.456], [4.371, 6.406, 16.824], [3.248, 9.136, 22.881], [7.964, 8.915, 19.291], [2.589, 4.54, 15.427], [1.496, 8.022, 23.167], [8.141, 7.673, 20.911], [10.44, 1.927, 18.609], [1.724, 7.618, 16.321], [1.782, 1.859, 16.514], [4.314, 9.225, 16.926], [2.222, 6.141, 19.059], [8.523, 3.282, 16.809], [3.21, 7.151, 20.491], [3.369, 0.154, 20.75], [5.018, 7.825, 21.161], [10.246, 0.109, 24.269], [8.495, 4.206, 24.695], [4.994, 4.206, 24.703], [3.549, 3.883, 18.048], [8.498, 1.401, 24.644], [1.498, 9.46, 24.693], [0.513, 4.941, 17.251], [5.03, 2.67, 21.05], [1.335, 0.233, 20.626], [10.245, 9.136, 22.88], [8.494, 9.458, 24.695], [4.995, 6.649, 24.646], [3.247, 5.356, 24.271], [10.243, 1.359, 22.685], [3.248, 0.106, 24.272], [1.493, 6.65, 24.638], [8.557, 0.212, 20.126], [1.492, 1.402, 24.642], [10.229, 1.474, 20.484], [3.495, 2.838, 16.352], [8.576, 2.633, 21.063], [6.746, 0.107, 24.272], [3.248, 3.886, 22.881], [8.494, 2.771, 23.169], [5.53, 0.038, 20.276], [6.742, 3.887, 22.882], [3.248, 1.36, 22.689], [4.996, 9.457, 24.699], [0.027, 3.05, 16.872], [6.74, 6.61, 22.69], [3.491, 1.404, 19.224], [6.743, 9.138, 22.879], [1.467, 7.729, 21.146], [10.245, 6.609, 22.685], [8.494, 8.022, 23.169], [6.744, 5.355, 24.273], [2.445, 5.88, 17.095], [4.464, 5.322, 20.388], [5.927, 7.796, 16.866], [9.501, 8.255, 18.342], [3.458, 3.502, 20.056], [1.498, 4.208, 24.695], [3.247, 6.61, 22.688], [4.999, 1.4, 24.648], [8.7, 3.583, 12.916], [8.497, 6.648, 24.639], [5.156, 0.293, 18.088], [6.813, 1.603, 20.473], [10.247, 3.884, 22.88], [4.996, 8.019, 23.17], [1.497, 2.771, 23.168], [10.247, 5.356, 24.268], [7.406, 4.948, 19.65], [6.398, 6.343, 20.569], [7.157, 6.256, 16.424], [4.995, 2.769, 23.172], [6.744, 1.361, 22.688], [3.881, 10.345, 11.49], [4.331, 5.378, 14.125], [1.562, 10.068, 12.73], [6.38, 1.964, 18.599], [6.808, 9.683, 17.767], [0.825, 3.47, 13.078], [6.596, 4.265, 17.517], [5.185, 3.756, 15.41], [4.736, 1.31, 16.456], [10.104, 5.782, 20.044], [9.516, 6.814, 15.539], [1.646, 3.044, 20.924], [0.477, 5.696, 13.108], [6.414, 7.444, 18.857], [3.053, 8.956, 14.969], [7.868, 1.731, 14.669], [1.195, 9.774, 18.138], [3.275, 9.046, 19.611]]}, "structure_after_r2SCAN": {"cell_angstrom": [10.5, 10.5, 30.0], "elements": "O Si O Si O O O Si O O Si Si O O Si Si O Si O Si O O O O O O Si O O Si Si O Si O O O O O O O O O Si O Si Si Si Si O O O O O O O O Si Si O O O O Si Si O O Si O O O O Si O O Hf O Hf O O O O O O O Hf Hf O Hf O O O O O O O O O O O Hf O Hf O O O Hf Hf O Hf O Hf O O O O Hf O O O O O Hf Hf Hf O Hf O Hf O O O O O Hf Hf O Hf Hf Hf O Hf O Hf O O La O O O La La O O Ra Ra O O O La Ra Ra O", "tags": "100110101110011100010110001110011100100000011001011110001000101100111110121121111111111222122111222222212111222122212121222111112221211222211122111111111111111111", "positions_angstrom": [[5.611, 1.58, 11.843], [8.084, 5.656, 6.725], [2.458, 1.23, 7.921], [2.37, 0.525, 11.758], [3.87, 5.871, 9.964], [4.621, 7.228, 5.63], [2.422, 3.374, 9.924], [8.967, 0.831, 7.309], [2.48, 7.121, 13.37], [5.989, 7.522, 10.296], [3.552, 4.397, 10.61], [7.81, 8.662, 6.927], [7.625, 8.585, 8.56], [8.461, 7.058, 10.626], [1.159, 6.921, 12.481], [6.419, 8.979, 9.606], [8.011, 5.58, 8.354], [2.859, 3.557, 5.892], [8.404, 7.239, 6.398], [7.051, 6.878, 11.386], [5.014, 1.647, 7.368], [4.807, 7.777, 14.353], [7.482, 2.925, 10.796], [6.356, 9.006, 6.295], [0.539, 3.223, 8.09], [4.599, 8.04, 8.093], [5.993, 2.44, 10.486], [9.287, 4.636, 10.514], [10.422, 2.341, 14.901], [5.016, 5.669, 6.044], [3.93, 6.607, 8.52], [6.575, 9.797, 11.03], [1.231, 7.386, 9.368], [3.153, 4.579, 12.135], [9.648, 1.973, 6.361], [4.716, 5.544, 7.622], [1.461, 0.746, 10.382], [10.43, 6.488, 9.077], [6.643, 5.344, 5.96], [5.637, 10.237, 8.883], [2.336, 6.854, 8.278], [2.965, 3.714, 7.504], [6.07, 1.26, 8.515], [6.955, 7.666, 12.792], [6.167, 8.52, 13.936], [10.417, 3.417, 6.571], [4.815, 8.59, 6.564], [10.31, 9.614, 12.618], [9.85, 0.458, 8.604], [9.861, 9.904, 11.057], [7.015, 8.607, 15.273], [2.637, 1.835, 12.591], [1.591, 7.163, 10.918], [3.967, 4.629, 5.297], [7.546, 1.38, 7.868], [0.984, 8.976, 9.169], [5.352, -0.013, 11.869], [3.644, 0.997, 6.779], [3.87, 9.921, 6.349], [9.304, 4.615, 6.34], [4.971, 3.652, 10.381], [1.226, 3.705, 5.588], [9.039, 5.935, 9.591], [8.204, 4.114, 11.619], [8.76, 9.914, 6.522], [3.258, 1.998, 5.532], [0.264, 10.288, 9.766], [5.671, 9.996, 13.388], [7.011, 5.294, 11.809], [-0.018, 8.018, 12.902], [9.385, 10.288, 13.686], [2.073, 2.758, 8.456], [3.876, 6.18, 16.335], [2.758, 9.028, 22.54], [7.453, 8.652, 18.994], [2.204, 4.294, 14.986], [1.006, 7.914, 22.825], [7.658, 7.437, 20.583], [10.002, 1.755, 18.359], [1.19, 7.436, 15.959], [1.035, 1.78, 15.747], [3.864, 8.802, 16.772], [1.773, 6.256, 18.583], [8.058, 3.16, 16.382], [2.761, 7.079, 20.105], [2.744, 0.042, 20.519], [4.588, 7.671, 20.788], [9.757, 0.001, 23.928], [8.005, 4.098, 24.354], [4.504, 4.098, 24.362], [2.839, 3.712, 17.694], [8.008, 1.292, 24.303], [1.008, 9.352, 24.352], [0.028, 4.797, 16.94], [4.573, 2.612, 20.716], [0.767, 0.041, 20.372], [9.756, 9.028, 22.539], [8.005, 9.35, 24.354], [4.506, 6.541, 24.304], [2.758, 5.248, 23.93], [9.753, 1.251, 22.343], [2.758, -0.003, 23.931], [1.003, 6.542, 24.297], [8.041, -0.031, 19.757], [1.002, 1.294, 24.3], [9.603, 1.18, 20.209], [3.064, 2.68, 16.014], [8.05, 2.417, 20.722], [6.256, -0.001, 23.93], [2.759, 3.778, 22.539], [8.005, 2.663, 22.828], [4.943, -0.051, 20.073], [6.252, 3.779, 22.541], [2.758, 1.251, 22.348], [4.507, 9.349, 24.357], [-0.542, 2.946, 16.797], [6.251, 6.502, 22.348], [2.913, 1.318, 19.014], [6.254, 9.03, 22.538], [1.03, 7.669, 20.776], [9.756, 6.5, 22.344], [8.005, 7.914, 22.828], [6.255, 5.247, 23.932], [1.921, 5.738, 16.702], [3.942, 5.201, 19.976], [5.503, 7.596, 16.587], [8.895, 7.978, 17.957], [2.937, 3.324, 19.73], [1.009, 4.1, 24.354], [2.758, 6.501, 22.346], [4.51, 1.292, 24.306], [8.842, 3.538, 12.943], [8.008, 6.539, 24.298], [4.423, -0.046, 17.951], [6.218, 1.482, 20.129], [9.757, 3.776, 22.539], [4.506, 7.911, 22.829], [1.008, 2.662, 22.827], [9.757, 5.248, 23.927], [6.888, 4.622, 19.437], [5.896, 6.084, 20.293], [6.46, 5.927, 15.839], [4.505, 2.661, 22.831], [6.255, 1.253, 22.346], [3.801, 10.203, 11.456], [4.334, 5.364, 14.123], [1.443, 10.026, 12.687], [5.695, 1.727, 18.217], [6.169, 9.435, 17.635], [1.018, 3.477, 12.99], [6.144, 4.125, 17.306], [4.801, 3.366, 15.355], [3.614, 0.8, 16.266], [9.717, 5.603, 19.83], [9.052, 6.613, 15.126], [1.174, 3.001, 20.61], [0.384, 5.579, 12.8], [6.004, 7.008, 18.462], [2.708, 8.89, 14.836], [7.571, 1.507, 14.337], [0.606, 9.336, 17.899], [2.899, 9.026, 19.226]]}, "run_times": ["melt and quench of 2 cells with the learned potential PET-MAD, 64 runs (162 atoms): 2,928 to 5,736 s each on 4 vCPUs (AMD EPYC, Intel Xeon).", "r²SCAN relaxation, 128 runs (162 atoms): 255 to 2,929 s each on 16 vCPUs (AMD EPYC, Intel Xeon).", "HSE06 single point, 4 runs (162 atoms): 498 to 577 s each on 16 vCPUs (AMD EPYC)."]}